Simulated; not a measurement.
{"fragment": "O2", "formula": "O2", "covered_by": "(Cp)*, 2 in the cell, or 1.3 a nm²", "abbreviations": {"Cp": "cyclopentadienyl, C5H5"}, "face": "Rh(111)", "about": "Part of a network of reactions for the thermal atomic layer deposition of Rh on itself. The slab was cut from the crystal at rev-vdW-DF2's lattice (a = 3.811 Å), and is 6.6 Å thick, with its lowest 50% of atoms held. In rev-vdW-DF2's tests of this slab with Cl, CO and an adatom, a finer k-mesh than the energies' moved an energy of adsorption by up to 0.01 eV (0.6%), a wider cell (where the site was the same) by 0.04 eV (2.1%), and more held layers by 0.06 eV (3.0%), where the percentages are of those energies' mean size. The clean slab has no moment in rev-vdW-DF2, but r²SCAN+rVV10 has a magnetic state that is 3 meV an atom lower, which isn't used.", "method": "Plane-wave PAW DFT in our DFT code. rev-vdW-DF2 made the structures and vibrations, from starts that learned potentials proposed, and r²SCAN+rVV10, optB88-vdW and RPBE are single points on those structures. optB88-vdW is close kin to rev-vdW-DF2, so their agreement shows little. RPBE has no dispersion, so it binds large fragments too weakly, to the slab and to each other. A star marks what is adsorbed. Energies are electronic, with no zero-point energy unless they say so. PET-MAD ran with D3 dispersion. The slab is Rh100, with its lowest 50 atoms held, in a cell of 1.57 nm² by 22.5 Å, with a dipole correction. Its k-mesh is 2×2 shifted for structures and 3×3 for energies, which are extrapolated from a Gaussian smearing of 0.2 eV. Each energy had a search for lower electronic states. rev-vdW-DF2's also tested for a magnet, and the other methods have spin only where it found one. In a bond or a structure the slab's atoms are marked (s) and the layer's (l), and z is from the slab's highest atom under the layer alone. Atoms count as bonded within 1.22 times the sum of their covalent radii plus 0.1 Å, and hollows of different stacking aren't told apart. Wavenumbers are with the slab held still, so by the reduced mass the stretch of a bond to one of its atoms is too low, by up to about half where that atom is much the lighter. The layer is held still too, so the stretch of a heavy atom's bond to one of its light atoms can be several times too low. The layer's copies are spectators, and whatever the equation names is added to them. Every structure has that same count, which stay whole on the slab but are arranged anew, and its energy is taken against the layer alone, as its own search arranged it, which needn't be the lowest way. What is added can squeeze the spectators into the rest of a small cell, which can cost more than on a wide face at this coverage. Only a metal atom that is added, bare or in a complex, may bond to spectators, and not if one of its ligands is their like. Any other bond to one counts as another species, and so as another step. Whether such a layer would form, or last at a process's temperature, isn't tested here.", "the_layer_alone_in_rev-vdW-DF2": {"copies_by_their_bonds": {"C to 1 Rh (×5)": 2}}, "known_errors": ["Against 9 binding energies of H, O and small molecules on Ru, Rh and Ir, derived from measurements, the mean absolute error was 0.33 eV (29% of the mean size) in rev-vdW-DF2, 0.49 (43%) in r²SCAN+rVV10, 0.33 (29%) in optB88-vdW and 0.29 (25%) in RPBE. In rev-vdW-DF2, all of them were too strong. RPBE's error is mostly that of NH₃ and two alkanes, which it binds too weakly or not at all. In rev-vdW-DF2, 7 differences between them of over 0.2 eV (0.61 on average) were 25% off, and 100% had the right sign. So rev-vdW-DF2 missed our pass mark (0.2 eV and 25%, with differences under 50% off and 85% right in sign). Trends between faces are barely tested. No measured case had a halogen, a precursor or a large ligand, or was on Mo or a compound.", "That check is of clean faces. Among spectators only two values were checked, water's binding among O on Ru and CO's barrier to burning among O on Rh (with 0.44 of a layer, against the measured 0.5), and the mean absolute error was 0.18 eV (20% of the mean size) in rev-vdW-DF2, 0.33 (37%) in r²SCAN+rVV10, 0.18 (21%) in optB88-vdW and 0.27 (30%) in RPBE. These are too few for a pass.", "A lower arrangement may exist. A fragment that is no step's reactant has seldom had such a start.", "Of 161 random states and tops on covered faces, a search twice as long from another seed found one lower by over 0.1 eV for 29 (18%), by 1.12 eV at most, and only a higher one for 25. It found one for 1 of the 2 that had none.", "In 14 random cases with no spin in the narrower cells, VASP's r²SCAN+rVV10 gave the saddles' heights over their two ends within 0.008 eV of this program's on average (1.0% of their mean size), and 0.04 eV at worst."], "search": "The learned potential PET-MAD relaxed 56 starts, and then 32 changes to the lowest. The starts brought the free molecule down onto the layer or into a hole in it, or took its poses from the clean face, so a lower form may lie behind a barrier. Another learned potential relaxed the lowest again. DFT relaxed 4 of the proposed structures.", "reaction": "O2(g) → O2*", "its_energy_eV": {"covered": {"rev-vdW-DF2": -1.83, "r²SCAN+rVV10": -1.85, "optB88-vdW": -1.88, "RPBE": -1.0, "range": "0.88 eV, 54% of their mean size (0.05 eV without RPBE)", "signs": "agree"}}, "in_rev-vdW-DF2": {"bonded": "O to 1 Rh; O to 2 Rh", "bonds_to_the_slab_Å": {"O1–Rh(s)": [1.98], "O2–Rh(s)": [2.11, 2.11]}, "own_bonds_Å": {"O1–O2": 1.44}, "bader_charge_e": -0.81, "bader_charges_e": {"O1": -0.39, "O2": -0.41}, "work_function_eV": {"the_layer_alone": 4.38, "with_it": 4.54}, "wavenumbers_cm-1": "152 220 273 372 467 656", "to_the_nearest_spectators_Å": ["O1–H(l) 2.31", "O2–H(l) 2.88"], "structure_Å": "O1 0.00 0.00 1.75; O2 0.00 -1.42 1.51; Rh(s) -0.04 0.71 -0.10; Rh(s) -1.35 -1.66 -0.10; Rh(s) 1.32 -1.65 -0.12; H(l) 1.36 1.74 2.43; H(l) 1.20 -3.90 2.35"}, "notes": ["So that value says nothing of the layer's effect, and isn't given."], "run_times": ["a search for a fragment's layers with the learned potential PET-MAD (160 atoms): 1,438 s on 16 vCPUs (AMD EPYC).", "anneals by molecular dynamics, and relaxations with a learned potential, and not DFT (120 atoms): 133 s on one shared H100.", "relaxations with a learned potential, and not DFT, 2 runs (120 to 122 atoms): 1 to 2 s each on one shared H100.", "rev-vdW-DF2 relaxation of a slab in our DFT code, 8 runs (120 to 122 atoms): 124 to 499 s each on 16 vCPUs (AMD EPYC, Intel Xeon).", "rev-vdW-DF2 single point on a slab in our DFT code, with a search for lower electronic states, 4 runs (120 to 122 atoms): 63 to 3,073 s each on 16 vCPUs (AMD EPYC, Intel Xeon).", "a search for a fragment's poses with the learned potential PET-MAD (102 atoms): 197 s on 16 vCPUs (AMD EPYC).", "a search for a fragment's poses among spectators with the learned potential PET-MAD (122 atoms): 279 s on 16 vCPUs (Intel Xeon).", "r²SCAN+rVV10 single point on a slab in our DFT code, with a search for lower electronic states, 2 runs (120 to 122 atoms): 427 to 813 s each on 16 vCPUs (Intel Xeon).", "optB88-vdW single point on a slab in our DFT code, with a search for lower electronic states, 2 runs (120 to 122 atoms): 145 to 219 s each on 16 vCPUs (AMD EPYC, Intel Xeon).", "RPBE single point on a slab in our DFT code, with a search for lower electronic states, 2 runs (120 to 122 atoms): 103 to 152 s each on 16 vCPUs (AMD EPYC, Intel Xeon).", "rev-vdW-DF2 force constants of an adsorbate by finite differences in our DFT code (122 atoms): 1,007 s on 16 vCPUs (Intel Xeon)."]}